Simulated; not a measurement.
{"material": "amorphous SiO₂/largely crystalline HfO₂ with an oxide layer of 50% P and 50% Tc", "family": "dipole layers between amorphous silica and largely crystalline hafnia", "design": {"dopant": "P", "codopant": "Tc", "share": 50}, "added_cations_1e14_per_cm2": {"P": 3.63, "Tc": 3.63}, "method": "Learned potentials made this structure. NEP89 quenched the two films, and PET-MAD relaxed them, and then, with every mass set to 25 u, melted the middle of the stack at 5000 K, held it at 3200 K for 4.5 ps, cooled it to 1400 K in 9 ps and then to 100 K, and relaxed it. r²SCAN at 500 eV (PAW, Γ point, dipole correction) then relaxed it for up to 12 steps, towards 0.12 eV/Å. Atoms tagged 0 stayed where the potentials put them, and those tagged 2 moved as one body. The undoped stacks' and crystalline oxides' values were calculated beforehand in the DFT code, with the same PAW files. A threshold shift is the vacuum step of a blank, which is the same stack with a layer of HfO₂, less this stack's. In trials with P alone, no chain of bonds joined the silica to the hafnia in 3 of 16 cells. The shift of such a cell is that of two separate faces with the oxide between them, and not of a bonded gate stack. In trials with Tc alone, no chain of bonds joined the silica to the hafnia in 8 of 11 cells. The shift of such a cell is that of two separate faces with the oxide between them, and not of a bonded gate stack.", "check_against_measurements": "This method missed its check: for six elements, differences between mean shifts were 0.32 V off, where 0.25 was allowed and predicting no change gives 0.44. That supports a large change's direction, and not its size. The other quantities are unchecked. No measured shift was compared for P. No measured shift was compared for Tc.", "limits": "There is no silicon channel, gate metal or fixed charge, and the layer was put at the interface by hand. The potentials have no explicit long-range electrostatics. PET-MAD's energies favour large dipoles more than r²SCAN's do, so it probably exaggerates differences between layers. The slab's free faces can set its gap. The melt's height is fixed by an assumed volume for each oxide, which the added thickness mostly repeats.", "note": "This is one small glass. Its step scatters from glass to glass by 0.6 to 1.2 V, depending on the layer, so only the mean of many is a prediction. A state's shares are as the DFT code divides it among the atoms, and another division would give other shares.", "zero_of_the_shifts": "The blank only adds HfO₂ to HfO₂, which should shift nothing, yet its vacuum step lies 0.26 ± 0.05 V from that of the stack with no layer, for an unknown cause. So the zero of these shifts is unsure by about that much, and those from the blank were mostly more negative than the measured ones.", "r2SCAN": {"vacuum_step_hafnia_less_silica_eV": -0.314, "slab_gap_eV": 1.219, "highest_filled_state_shares": {"Si": 0.0, "O": 0.95, "Hf": 0.05, "P": 0.0, "Tc": 0.0}, "lowest_empty_state_shares": {"Si": 0.01, "O": 0.47, "Hf": 0.02, "P": 0.0, "Tc": 0.5}, "threshold_shift_V": -1.291, "largest_force_left_eV_per_angstrom": 0.105, "dopants": {"P": {"effective_coordination_number": 3.91, "oxygen_bond_angstrom": 1.535, "share_of_its_oxygens_on_Si": 0.0, "share_of_its_oxygens_on_Hf": 0.87}, "Tc": {"effective_coordination_number": 3.8, "oxygen_bond_angstrom": 1.725, "share_of_its_oxygens_on_Si": 0.12, "share_of_its_oxygens_on_Hf": 0.38}}, "Si_O_Si_bridges": 47, "oxygens_on_one_Si": 2, "O_O_bonds": 0}, "structure_from_the_learned_potentials": {"cell_angstrom": [10.5, 10.5, 32.0], "elements": "Si Si O O Si O O Si O Si Si Si O O O O Si Si O O O O Si O O O O O Si O Si O O O O O Si O Si O Si O O O O O O O O O Si O Si Si Si Si O Si O O O O O Si Si O O O O O O Si O Hf O Hf O O O O O O O O O Hf O Hf Hf O O O O O O Hf Hf O Hf Hf O O O O O O Hf Hf O Hf Hf Hf O O Hf O Hf O O Hf O Hf O O Hf Hf O Hf O O O O O O Hf O O O O Hf O Hf O O O O P O O P O O Tc O O Tc O O Tc O O O Tc O O O O O P O O P O O O O", "tags": "01100001000110100010110101011010010101101011100000010111000111101101010122212111112121121221121211112112222111212221222222221211222111221122111111111111111111111111111111111111", "positions_angstrom": [[4.136, 7.156, 6.627], [7.806, 0.469, 11.704], [7.887, 1.959, 11.037], [8.192, 3.64, 8.945], [0.783, 10.255, 6.279], [3.46, 0.611, 9.311], [5.888, 6.121, 8.845], [3.963, 6.414, 11.9], [10.328, 5.417, 8.224], [1.398, 2.364, 6.772], [1.23, 7.497, 6.198], [6.855, 7.043, 13.048], [8.76, 9.772, 11.224], [1.045, 3.868, 6.348], [2.662, 2.879, 10.389], [9.166, 0.664, 9.144], [3.33, 0.616, 7.703], [4.938, 7.411, 9.242], [5.283, 6.599, 12.879], [4.761, 0.127, 7.164], [6.018, 2.262, 13.178], [7.856, 5.858, 13.558], [5.347, 4.935, 7.823], [3.707, 1.017, 11.894], [4.253, 4.158, 8.732], [6.822, 8.187, 14.24], [7.31, 9.97, 7.38], [1.08, 6.296, 10.322], [9.056, 8.177, 11.143], [4.71, 5.647, 6.508], [8.628, 3.263, 10.426], [0.608, 2.029, 8.153], [0.932, 1.259, 5.643], [1.176, 0.722, 10.478], [3.703, 7.352, 8.185], [4.019, 4.92, 11.315], [5.804, 9.42, 7.448], [5.258, 2.698, 10.712], [8.892, 4.837, 12.821], [8.168, 1.87, 6.998], [0.048, 1.49, 9.564], [9.794, 10.191, 6.875], [8.16, 0.778, 13.27], [6.196, 0.218, 11.556], [2.425, 6.637, 12.49], [0.265, 6.257, 5.754], [1.03, 7.616, 7.827], [5.348, 8.243, 6.38], [2.071, 10.156, 7.297], [5.714, 8.797, 8.952], [7.937, 3.423, 7.372], [10.175, 2.8, 10.435], [8.584, 0.428, 7.622], [2.722, 1.264, 10.59], [4.054, 3.705, 10.267], [0.864, 6.496, 11.94], [6.418, 3.913, 7.195], [10.377, 4.962, 6.661], [2.784, 7.264, 5.77], [4.285, 7.458, 10.708], [10.358, 7.8, 12.079], [8.406, 4.605, 11.288], [8.591, 3.406, 13.545], [0.256, 6.779, 8.992], [5.281, 1.542, 11.867], [7.622, 7.566, 11.698], [2.973, 2.084, 7.074], [9.484, 7.65, 9.642], [0.846, 8.879, 5.428], [2.529, 5.501, 18.69], [8.918, 4.305, 6.417], [7.539, 2.179, 13.806], [3.555, 0.323, 26.508], [10.175, 7.32, 25.045], [6.041, 2.071, 24.745], [6.299, 7.506, 20.229], [6.039, 5.57, 24.752], [7.525, 7.117, 21.988], [9.902, 6.066, 20.676], [4.966, 0.9, 19.236], [4.721, 7.389, 22.946], [9.749, 9.167, 20.927], [0.79, 9.069, 24.752], [3.108, 0.378, 16.895], [0.788, 5.571, 24.758], [1.144, 4.275, 17.671], [1.763, 1.894, 21.49], [2.262, 2.072, 26.137], [5.868, 0.215, 21.281], [8.804, 3.82, 26.513], [8.764, 2.076, 24.549], [9.358, 1.888, 20.923], [9.9, 3.815, 22.934], [3.517, 2.078, 24.553], [7.351, 0.21, 22.734], [10.175, 3.821, 25.042], [0.247, 0.538, 21.177], [2.328, 7.11, 22.068], [8.832, 5.436, 22.48], [8.325, 2.107, 22.529], [6.04, 9.07, 24.75], [8.468, 2.268, 18.09], [6.55, 2.066, 21.292], [3.516, 9.069, 24.556], [3.553, 3.82, 26.511], [8.762, 5.57, 24.556], [2.261, 5.569, 26.142], [3.462, 8.937, 22.393], [5.133, 5.846, 20.808], [8.415, 8.964, 22.42], [2.261, 9.069, 26.14], [0.662, 7.74, 21.172], [8.804, 0.323, 26.503], [8.802, 7.32, 26.515], [7.51, 9.069, 26.138], [9.984, 7.331, 22.898], [10.178, 0.321, 25.036], [6.362, 3.819, 26.563], [3.512, 5.57, 24.555], [7.512, 2.072, 26.133], [3.552, 7.32, 26.51], [4.928, 0.321, 25.038], [6.365, 0.322, 26.563], [1.112, 3.819, 26.569], [3.727, 5.67, 22.409], [7.51, 5.569, 26.14], [9.714, 4.893, 18.504], [6.063, 3.998, 21.202], [1.115, 0.322, 26.563], [1.112, 7.323, 26.572], [6.362, 7.321, 26.565], [1.411, 3.277, 19.467], [4.601, 0.086, 22.785], [5.763, 3.34, 19.155], [4.924, 3.82, 25.038], [8.764, 9.067, 24.555], [4.795, 4.014, 22.789], [6.047, 6.65, 16.347], [0.79, 2.072, 24.75], [4.925, 7.318, 25.039], [1.179, 7.567, 19.216], [4.209, 9.461, 18.254], [7.12, 9.267, 20.739], [2.272, 4.4, 21.568], [5.219, 9.448, 16.307], [9.974, 3.712, 16.247], [4.579, 2.417, 19.053], [0.647, 9.606, 16.76], [4.638, 2.21, 15.516], [8.893, 5.592, 19.561], [1.154, 1.891, 17.146], [9.888, 0.335, 22.954], [6.483, 8.235, 16.071], [3.775, 2.812, 20.408], [1.684, 9.521, 21.687], [1.217, 0.239, 17.838], [5.804, 8.272, 18.436], [7.383, 4.01, 22.724], [3.031, 2.061, 15.94], [8.011, 4.659, 20.443], [1.113, 6.288, 16.994], [7.558, 2.088, 15.442], [8.379, 3.166, 16.69], [3.102, 7.83, 17.695], [10.472, 0.449, 19.019], [7.958, 8.633, 16.747], [7.366, 4.466, 16.926], [3.648, 2.667, 17.927], [2.002, 6.848, 18.128], [7.961, 6.718, 19.123], [2.368, 3.741, 16.066], [2.209, 3.134, 20.754], [10.464, 5.333, 12.725], [2.366, 10.12, 19.072], [4.52, 9.006, 20.56], [2.257, 1.512, 14.562]]}, "structure_after_r2SCAN": {"cell_angstrom": [10.5, 10.5, 32.0], "elements": "Si Si O O Si O O Si O Si Si Si O O O O Si Si O O O O Si O O O O O Si O Si O O O O O Si O Si O Si O O O O O O O O O Si O Si Si Si Si O Si O O O O O Si Si O O O O O O Si O Hf O Hf O O O O O O O O O Hf O Hf Hf O O O O O O Hf Hf O Hf Hf O O O O O O Hf Hf O Hf Hf Hf O O Hf O Hf O O Hf O Hf O O Hf Hf O Hf O O O O O O Hf O O O O Hf O Hf O O O O P O O P O O Tc O O Tc O O Tc O O O Tc O O O O O P O O P O O O O", "tags": "01100001000110100010110101011010010101101011100000010111000111101101010122212111112121121221121211112112222111212221222222221211222111221122111111111111111111111111111111111111", "positions_angstrom": [[4.136, 7.156, 6.627], [7.768, 0.442, 11.686], [7.866, 1.922, 10.996], [8.192, 3.64, 8.945], [0.783, 10.255, 6.279], [3.46, 0.611, 9.311], [5.888, 6.121, 8.845], [3.939, 6.385, 11.891], [10.328, 5.417, 8.224], [1.398, 2.364, 6.772], [1.23, 7.497, 6.198], [6.83, 6.983, 13.064], [8.714, 9.738, 11.203], [1.045, 3.868, 6.348], [2.632, 2.863, 10.357], [9.166, 0.664, 9.144], [3.33, 0.616, 7.703], [4.938, 7.411, 9.242], [5.266, 6.535, 12.85], [4.761, 0.127, 7.164], [5.991, 2.264, 13.136], [7.838, 5.802, 13.557], [5.347, 4.935, 7.823], [3.665, 1.015, 11.899], [4.253, 4.158, 8.732], [6.742, 8.062, 14.309], [7.31, 9.97, 7.38], [1.073, 6.293, 10.32], [9.027, 8.146, 11.148], [4.71, 5.647, 6.508], [8.614, 3.235, 10.423], [0.608, 2.029, 8.153], [0.932, 1.259, 5.643], [1.162, 0.699, 10.466], [3.703, 7.352, 8.185], [3.967, 4.894, 11.3], [5.804, 9.42, 7.448], [5.221, 2.67, 10.689], [8.872, 4.783, 12.825], [8.168, 1.87, 6.998], [0.045, 1.485, 9.562], [9.794, 10.191, 6.875], [8.122, 0.748, 13.246], [6.155, 0.204, 11.534], [2.403, 6.616, 12.483], [0.265, 6.257, 5.754], [1.03, 7.616, 7.827], [5.348, 8.243, 6.38], [2.071, 10.156, 7.297], [5.714, 8.797, 8.952], [7.937, 3.423, 7.372], [10.165, 2.786, 10.44], [8.584, 0.428, 7.622], [2.7, 1.252, 10.584], [4.026, 3.686, 10.254], [0.84, 6.469, 11.941], [6.418, 3.913, 7.195], [10.377, 4.962, 6.661], [2.784, 7.264, 5.77], [4.276, 7.432, 10.702], [10.33, 7.767, 12.076], [8.375, 4.565, 11.294], [8.566, 3.35, 13.537], [0.256, 6.779, 8.992], [5.243, 1.526, 11.858], [7.6, 7.54, 11.725], [2.973, 2.084, 7.074], [9.471, 7.63, 9.641], [0.846, 8.879, 5.428], [2.356, 4.976, 18.459], [8.918, 4.305, 6.417], [7.494, 2.143, 13.789], [3.249, -0.295, 26.336], [9.869, 6.702, 24.873], [5.735, 1.453, 24.572], [5.966, 6.871, 20.104], [5.733, 4.952, 24.58], [7.204, 6.483, 21.825], [9.618, 5.441, 20.485], [4.732, 0.276, 19.088], [4.423, 6.775, 22.746], [9.436, 8.529, 20.786], [0.484, 8.451, 24.58], [2.806, -0.295, 16.57], [0.482, 4.953, 24.586], [0.966, 3.754, 17.407], [1.452, 1.294, 21.182], [1.956, 1.453, 25.964], [5.592, -0.386, 21.139], [8.498, 3.201, 26.341], [8.459, 1.458, 24.377], [9.077, 1.269, 20.717], [9.592, 3.191, 22.739], [3.212, 1.46, 24.38], [7.068, -0.405, 22.571], [9.869, 3.202, 24.87], [-0.066, -0.098, 20.982], [2.0, 6.491, 21.969], [8.528, 4.806, 22.323], [8.059, 1.501, 22.349], [5.734, 8.452, 24.577], [8.148, 1.898, 18.033], [6.291, 1.448, 21.119], [3.21, 8.45, 24.384], [3.247, 3.202, 26.339], [8.456, 4.952, 24.384], [1.955, 4.951, 25.969], [3.155, 8.32, 22.241], [4.82, 5.206, 20.648], [8.098, 8.33, 22.262], [1.955, 8.451, 25.968], [0.364, 7.12, 21.032], [8.498, -0.295, 26.331], [8.496, 6.702, 26.343], [7.204, 8.451, 25.965], [9.665, 6.707, 22.724], [9.872, -0.297, 24.864], [6.057, 3.201, 26.39], [3.206, 4.952, 24.383], [7.206, 1.453, 25.961], [3.246, 6.702, 26.338], [4.622, -0.297, 24.866], [6.059, -0.296, 26.39], [0.806, 3.201, 26.396], [3.412, 5.048, 22.249], [7.204, 4.951, 25.968], [9.331, 4.272, 18.322], [5.746, 3.361, 21.046], [0.809, -0.297, 26.391], [0.806, 6.704, 26.4], [6.056, 6.703, 26.393], [1.199, 2.709, 19.158], [4.297, -0.539, 22.604], [5.521, 2.719, 18.961], [4.618, 3.202, 24.865], [8.458, 8.448, 24.382], [4.468, 3.384, 22.61], [5.662, 6.269, 16.016], [0.484, 1.454, 24.577], [4.619, 6.7, 24.867], [0.948, 6.984, 19.082], [3.953, 8.901, 18.163], [6.796, 8.629, 20.595], [2.0, 3.791, 21.301], [5.167, 9.171, 16.408], [9.771, 3.352, 16.121], [4.355, 1.786, 18.822], [0.424, 8.901, 16.56], [4.217, 1.46, 15.02], [8.561, 4.992, 19.424], [0.719, 1.174, 16.983], [9.622, -0.253, 22.763], [6.281, 7.817, 16.124], [3.504, 2.2, 20.147], [1.395, 8.896, 21.474], [0.777, -0.423, 17.691], [5.503, 7.613, 18.244], [7.069, 3.394, 22.556], [2.694, 1.298, 15.672], [7.696, 4.046, 20.291], [0.848, 5.768, 16.835], [7.393, 2.016, 15.414], [8.174, 2.984, 16.771], [2.81, 7.339, 17.515], [9.97, -0.38, 18.804], [7.783, 7.899, 16.845], [7.093, 4.239, 16.97], [3.5, 1.951, 17.629], [1.761, 6.312, 17.961], [7.642, 6.129, 19.009], [2.087, 3.033, 15.916], [1.942, 2.532, 20.477], [10.44, 5.293, 12.704], [2.059, 9.717, 18.874], [4.202, 8.391, 20.349], [1.728, 0.861, 14.378]]}, "run_times": ["melt and quench of 2 cells with the learned potential PET-MAD, 64 runs (176 atoms): 3,109 to 8,227 s each on 4 vCPUs (AMD EPYC, Intel Xeon).", "r²SCAN relaxation, 126 runs (176 atoms): 161 to 2,006 s each on 16 vCPUs (AMD EPYC, Intel Xeon).", "HSE06 single point, 3 runs (176 atoms): 823 to 1,023 s each on 16 vCPUs (AMD EPYC)."]}